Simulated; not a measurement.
{"material": "amorphous Zr₆₀Hf₂₅Al₁₅ oxide", "nominal_atomic_percent": {"Al": 5.13, "Hf": 8.55, "O": 65.81, "Zr": 20.51}, "how_its_cells_were_made": "The learned potential PET-MAD-S 1.6 cooled 6 melts of about 99 atoms (starting temperature 4100 to 4400 K) at 91 to 97 K/ps, with its pressure corrected to DFT's, to 45% of their starting temperature, and then to 300 K in a few ps. VASP, in r²SCAN+rVV10 without spin, then relaxed each glass's atoms and volume at 0 K. Springs kept the hot anions from pairing. So fast a quench leaves more disorder than a real glass has, and the composition may really crystallise or unmix.", "cell": "Number 4 of 6. One cell's values scatter about the glass's.", "atoms_in_the_cell": {"Al": 4, "Hf": 9, "O": 66, "Zr": 21}, "structure": {"method": "A learned potential's quench, last relaxed in r²SCAN+rVV10 by our DFT code.", "cubic_cell_side_angstrom": 10.671, "positions_angstrom": {"Al": [[8.25, 6.06, 0.6], [3.85, 3.89, 9.44], [7.21, 5.11, 9.0], [3.45, 2.02, 0.71]], "Hf": [[6.14, 2.85, 4.45], [7.39, 8.31, 8.48], [9.03, 2.71, 6.76], [4.36, 8.79, 5.14], [5.61, 10.56, 0.71], [4.03, 2.51, 6.82], [10.09, 10.09, 8.7], [9.23, 7.77, 5.74], [4.26, 9.91, 8.5]], "O": [[7.79, 3.73, 5.36], [5.16, 2.77, 8.65], [0.2, 6.54, 5.89], [7.12, 1.53, 6.86], [9.73, 0.31, 1.66], [4.56, 3.4, 0.41], [5.43, 6.19, 1.65], [0.99, 10.12, 7.32], [7.94, 8.78, 4.45], [5.18, 7.83, 3.64], [9.57, 2.48, 3.15], [3.05, 4.08, 7.76], [3.34, 10.22, 4.12], [1.98, 6.51, 7.75], [7.76, 7.02, 6.95], [10.36, 2.85, 0.5], [0.15, 8.86, 10.35], [1.12, 0.82, 3.95], [4.55, 1.1, 1.96], [10.01, 6.22, 0.44], [0.19, 4.68, 8.62], [1.79, 6.4, 10.67], [7.15, 3.16, 2.7], [4.52, 3.6, 3.32], [8.37, 6.26, 4.66], [7.31, 10.13, 1.75], [0.18, 9.15, 5.1], [4.08, 5.69, 9.77], [0.19, 5.06, 2.99], [7.18, 1.03, 4.0], [8.04, 6.63, 9.47], [0.45, 2.47, 7.31], [6.1, 5.41, 4.02], [8.05, 5.44, 2.27], [10.37, 8.0, 7.92], [9.13, 1.37, 8.65], [5.89, 5.5, 7.96], [7.19, 4.65, 0.01], [10.22, 3.98, 5.59], [3.52, 0.7, 7.46], [2.38, 2.35, 5.52], [9.5, 1.01, 5.76], [5.79, 9.68, 6.28], [3.67, 0.4, 10.34], [8.45, 9.41, 9.82], [2.35, 2.55, 2.06], [4.93, 8.76, 0.73], [6.07, 10.6, 9.23], [2.9, 6.0, 2.33], [3.41, 8.6, 7.01], [0.8, 0.58, 9.74], [1.72, 0.1, 1.78], [5.3, 3.9, 5.98], [7.95, 3.74, 8.21], [2.44, 2.84, 10.03], [4.78, 1.54, 5.08], [3.04, 8.53, 9.54], [8.53, 9.49, 7.14], [2.57, 5.06, 5.18], [10.51, 8.23, 2.47], [2.46, 7.91, 4.64], [5.44, 8.09, 8.57], [4.79, 6.67, 5.92], [7.79, 7.66, 1.32], [6.98, 1.67, 0.36], [2.28, 8.34, 1.66]], "Zr": [[0.53, 2.65, 9.43], [3.79, 7.08, 0.7], [0.45, 1.83, 2.05], [3.97, 5.66, 4.0], [0.84, 0.94, 5.96], [7.04, 7.16, 3.18], [8.01, 1.36, 2.17], [4.1, 6.65, 7.94], [3.26, 1.57, 3.69], [1.48, 9.36, 3.41], [5.9, 4.28, 1.58], [1.97, 9.78, 0.08], [6.99, 1.84, 8.97], [6.64, 5.49, 6.02], [0.34, 6.55, 9.32], [7.49, 10.56, 5.65], [0.89, 6.51, 1.85], [9.16, 9.11, 1.1], [1.22, 4.7, 6.56], [9.18, 4.43, 3.73], [1.42, 8.15, 6.53]]}}, "density": {"method": "The volume that VASP's r²SCAN+rVV10 gave after the learned potential's quench.", "known_error": "It was 4% from the measured density (root mean square) in 45 oxide glasses and dense films.", "g_per_cm3": 6.4}, "thermal_conductivity": {"method": "Calculated by the harmonic theory of Allen and Feldman, in r²SCAN+rVV10 without spin, by our plane-wave PAW DFT code. That relaxed the cell's atoms again at its volume, to 0.003 eV/Å, and found its force constants by perturbation theory, at 500 eV and Γ. They were interpolated to 4×4×4 wavevectors, with the long-ranged forces of the Born charges. A mode's diffusivity sums its couplings to the others by the heat flux, and we gave that sum's delta function a Gaussian's standard deviation of 1.2 meV, which is four spacings of the lower half of the modes. The modes have Bose–Einstein statistics, and the structure is frozen at every temperature. Anharmonicity, the long free paths of sound waves, any electrons' heat and a film's interfaces are left out.", "known_error": "It usually reads low, and it failed its check on films. For about 55 bulk oxide glasses at room temperature, it gave a median 0.8 of the measured value, and 0.65 to 1.1 for eight in ten. About a quarter of those were measured as diffusivities, which we multiplied by our own heat capacities. For 19 oxide and nitride films the median was 0.8 too, but that range was 0.5 to 1.6, and it predicted the changes between one laboratory's films no better than assuming none. In–Zn and In–Ga–Zn oxides read 0.45 to 0.75, and no oxide of Hf or Zr could be checked. Other temperatures are nearly unchecked, and the cold values can be much lower still, as Si₃N₄'s was at 100 K.", "at_300_k_w_per_m_k": 0.958, "along_x_y_and_z_at_300_k_w_per_m_k": [0.94, 0.929, 1.01], "by_temperature_w_per_m_k": {"100 K": 0.449, "150 K": 0.642, "200 K": 0.785, "250 K": 0.886, "300 K": 0.958, "400 K": 1.05, "500 K": 1.1, "600 K": 1.13}}, "dielectric_response": {"method": "Perturbation theory in r²SCAN+rVV10 by our DFT code, on a shifted 2×2×2 mesh, with the ions' part from the harmonic modes at Γ. One soft mode can dominate that part in a cell.", "known_error": "These weren't themselves checked against measurements. In 356 oxide cells both constants were a median 2% above those of a method in VASP, whose static constant erred by about 25% against measured oxides. That one was 1.6 to 1.8 times too high for five of nine films with much La or Zr, and only 0.4 to 0.6 of the four highest measured constants, those of Nb₂O₅, SrTa₂O₆, LaLuO₃ and a bismuth borate.", "electronic_dielectric_constant": 4.47, "static_dielectric_constant": 20.6, "mean_born_charges_e": {"Al": 3.16, "Hf": 4.87, "O": -2.5, "Zr": 5.17}}, "run_times": ["r²SCAN+rVV10 relaxation, perturbation theory with a field and Allen–Feldman sums in our DFT code (100 atoms): 571 s on 16 vCPUs (AMD EPYC)."]}